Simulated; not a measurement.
{"formula": "La2PaPuN6", "space_group": "P2_1/c", "property": "effective masses", "method": {"name": "r²SCAN without spin–orbit coupling or phonons, as the bare bands' conductivity masses, averaged over each edge's carriers at 300 K", "program": "The DFT code and BoltzTraP2 26.3.1", "known_error": "We have no test on magnets or on bands as narrow as its electrons', whose masses depend strongly on the functional, and whose real carriers often hop as small polarons."}, "notes": ["A carrier's mass is the harmonic mean over directions.", "The distance to the next band is the least at one k-point, among the states within 0.1 eV of the edge.", "The moments are held in their order, which a real crystal may have lost at 300 K. Another order, even of nearly the same energy, can halve or double a heavy mass.", "In reality an actinide's 5f bands are much changed by spin–orbit coupling and by correlation, which are left out, so the figures for any edge that is made of them are only a rough guide.", "The remaining notes are on the crystal's structure and ground state.", "Few compounds of Pa have been made, so a missing competing phase is likelier than usual.", "A partly filled 5f shell has several states in r²SCAN, and a calculation can end in one that is up to 0.1 eV per atom above the lowest, with another gap and another ranking of the magnetic orders.", "r²SCAN puts the filled 5f levels of plutonium too high and the empty ones too low, so the real gap may be much wider than r²SCAN's.", "The ground state's band edges weren't searched for again with spin–orbit coupling, so its gap with that may be too wide. The ground state's two gaps alone don't show whether spin–orbit coupling has inverted the bands.", "With spin–orbit coupling a gap in r²SCAN is usually too narrow, unless the bands are inverted, so it needn't be nearer the real one than the gap without.", "r²SCAN can choose the wrong magnetic order, or give one to a crystal that really has none."], "caution": "Some of these results are doubtful; see the notes after them.", "structure": {"cell": {"a": 5.958, "b": 6.012, "c": 10.33, "beta": 124.89}, "sites": [["La", "4e", 0.2585, 0.0359, 0.7505], ["Pa", "2a", 0, 0, 0], ["Pu", "2d", 0.5, 0, 0.5], ["N", "4e", 0.1651, 0.0261, 0.2589], ["N", "4e", 0.276, 0.696, 0.0471], ["N", "4e", 0.3444, 0.2136, 0.0518]], "relaxed_in": "r²SCAN", "starting_structure": "a calculated one from the Alexandria database"}, "values": {"electron_mass_mₑ": 3.8, "electron_masses_by_direction_mₑ": {"at 22° from the normal to the bc plane": 2.4, "along b": 3.0, "at 2° from [10−1]": 28}, "electron_density_of_states_mass_mₑ": 3.5, "effective_density_of_conduction_states_at_300_K_per_cm3": 1.6e+20, "distance_to_the_next_conduction_band_of_its_spin_eV": 0.07, "hole_mass_mₑ": 1.6, "hole_masses_by_direction_mₑ": {"at 11° from a": 1.2, "at 11° from the normal to the ab plane": 1.7, "along b": 2.1}, "hole_density_of_states_mass_mₑ": 3.0, "effective_density_of_valence_states_at_300_K_per_cm3": 1.3e+20, "distance_to_the_next_valence_band_of_its_spin_eV": 0.0}, "ground_state": {"method": "r²SCAN", "program": "dft", "energy_above_hull_meV_per_atom": 41, "magnetic_order": "antiferromagnetic"}, "notes_on_the_results": {"notes": ["The gap of these bands, 1.01 eV, is well under HSE06's, 1.89, so their edges may be other states than the real ones, or have other shapes.", "The magnetic cell is twice as large as the crystal's primitive cell. That folds the bands, so the next band can be the same one, brought from another wavevector.", "The remaining notes are on the crystal's structure and ground state.", "The ground state's moments on plutonium are the spins alone, without the orbital moments that spin–orbit coupling brings. The real moments on plutonium, and their order, may be quite different, or they may vanish."]}, "run_times": {"this_property": ["r²SCAN single point with band energies, 10 runs (40 atoms, 72 k-points, spin-polarised): from 1.9 min (bands at 1 k-point) to 9.1 min (bands at 160 k-points) on 16 vCPUs (Intel Xeon), summing to 58 min.", "BoltzTraP2, band interpolation and Boltzmann transport (40 atoms, 32 bands, 487 irreducible k-points): 22 s on 4 vCPUs (AMD EPYC).", "Together these used 16 vCPU-hours."]}}